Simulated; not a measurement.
{"formula": "ZnSnP2", "space_group": "I-42d", "property": "point defect", "of": {"defect": "Sn vacancy"}, "method": {"name": "r²SCAN supercell at one k-point, searched from several starting structures in PBEsol, corrected for its size, and set against HSE06's band edges", "program": "VASP 6.6.1, with our DFT code for the band edges and the permittivity, and pydefect 0.10.1 for the correction", "known_error": "This sort of defect wasn't checked systematically, but donors' levels deeper than 0.1 eV were 0.4 eV from measured ones on average, and anion vacancies' 0.6 eV; formation energies were 0.5 eV off for Schottky and Frenkel pairs, nearly all in halides, and a like calculation of neutral oxygen vacancies was 0.8 eV off."}, "notes": ["Charges from +2 to −4 were calculated, in a supercell of 48 atoms whose images lie 10.6 Å apart. There, at one mean-value k-point, away from Γ, VASP relaxed 43 defect structures with PBEsol, and then, with r²SCAN, the best at each charge that the defect held. A relaxation stops, often at its first step in the second functional, once it is predicted to gain under 4 meV more in the first or 8 meV in the second, and that gain is counted. One that runs out of steps may have up to 50 meV left. The size correction (after Kumagai and Oba) uses a static permittivity of 12.7 to 13.0 by axis.", "The remaining notes are on the crystal's structure and ground state.", "The gap in r²SCAN is typically 20 to 30% too narrow, by our tests."], "caution": "Some of these results are doubtful; see the notes after them.", "structure": {"cell": {"a": 5.65, "c": 11.325}, "sites": [["Zn", "4a", 0, 0, 0], ["Sn", "4b", 0, 0, 0.5], ["P", "8d", 0.2283, 0.25, 0.125]], "relaxed_in": "r²SCAN", "starting_structure": "a calculated one from the Materials Project"}, "values": {"host_band_gap_eV": 1.67, "stable_charges": [2, 1, 0], "further_charges_may_be_stable": true, "transition_levels": [{"charges": "+2/+1", "above_valence_band_eV": 0.04, "below_conduction_band_eV": 1.63}, {"charges": "+1/0", "above_valence_band_eV": 0.28, "below_conduction_band_eV": 1.4}], "formation_energy_with_fermi_level_at_valence_band_top_eV": {"+2": 1.65, "+1": 1.69, "0": 1.97, "-1": 3.91, "-2": 5.65, "-3": 7.15, "-4": 8.76}, "formation_energy_with_fermi_level_in_mid_gap_eV": 1.97, "growth_for_these_energies": {"favours_the_defect": "most", "chemical_potentials_from_elements_at_0_K_eV": {"Sn": -0.1}, "in_equilibrium_with": ["solid ZnP₂ from the Materials Project"]}, "opposite_growth": {"chemical_potentials_from_elements_at_0_K_eV": {"Sn": 0.0}, "in_equilibrium_with": ["elemental Sn"], "adds_to_formation_energy_eV": 0.1}, "unpaired_electrons": {"+2": 0, "+1": 1, "0": 0}, "capture_of_a_carrier": {"charge_before": 1, "captures": "electron", "zero_phonon_line_eV": 1.4, "relaxation_energy_eV": 0.37, "mean_phonon_energy_meV": 22, "huang_rhys_factor": 17.2, "classical_barrier_to_nonradiative_capture_eV": 0.71, "emission_peak_if_radiative_eV": 1.02, "emission_width_at_300_K_eV": 0.34}}, "ground_state": {"method": "r²SCAN", "program": "our DFT code", "energy_above_hull_meV_per_atom": 0, "magnetic_order": "none"}, "notes_on_the_results": {"notes": ["Aligned by the mean electrostatic potential, HSE06's valence-band top lies 0.28 eV below r²SCAN's, and its conduction-band bottom 0.14 eV above r²SCAN's, whose gap is 1.25 eV with the supercell's settings. These values leave out spin–orbit coupling, which narrows the ground state's gap by 0.02 eV. Unless it is said below, a deep level stays put while those edges move, so its depth changes by that edge's shift.", "No negative state was found to be stable in the gap (though the crossing (0/−4) lies only 0.02 eV inside the conduction band).", "At a charge of 0, one P atom nearby moves 2.5 Å, into the empty site, and then has 3 P at 2.24 to 2.27 Å. At a charge of +1, with one unpaired electron and 41% of the atoms' spin on one Sn, one P atom nearby moves 2.5 Å, into the empty site, and then has 3 P at 2.23 to 2.27 Å. At a charge of +2, one P atom nearby moves 2.5 Å, into the empty site, and then has 3 P at 2.24 to 2.26 Å.", "At a charge of −4 it or the atoms near it can rearrange, but the best such structure that was found misses being stable by 0.09 eV where it comes nearest: its 4 nearest P (at first 2.52 Å away) move about 0.3 Å inwards.", "At a charge of +1 the defect can capture an electron from the conduction-band bottom, which frees 1.40 eV. The atoms then move, by 4.1 amu^½ Å in mass-weighted distance, and give 0.37 eV to phonons, so the emission peaks at 1.02 eV. Of that relaxation, 0.03 eV is the correction for the cell's size, mostly for the ions' polarisation beyond it. The motion and its forces are only those within the cell. By the forces that set off that motion, the phonons' mean energy is 22 meV, and so the Huang–Rhys factor is 17. That makes the band 0.21 eV wide at half its height in the cold, and 0.34 eV at 300 K. The two states' parabolas cross 0.71 eV up, which is the classical barrier to capture without light. Any error in HSE06's gap passes into these energies. Stiff modes rule the phonons' mean energy, so the Huang–Rhys factor is a lower bound. In our tests in GaN, this method's emission peaks were 0.15 to 0.9 eV too low.", "At a charge of −2 or above, the vacancy's holes can bond the anions around it in many ways. So further starting structures brought those anions together, or moved one towards the empty site. The most promising new structures, if any, were also relaxed in r²SCAN, and count where it finds them clearly lower. A still lower one isn't ruled out. That near the valence-band top, and at so high a charge, (+2/+1) may not lie in the gap at all, given the error of the correction for the cell's size.", "With the Fermi level at the conduction-band bottom, Zn on Sn's site and a distant vacancy of Zn together cost 2.2 eV less, so there this vacancy may turn into such a pair.", "At a charge of −1, where it isn't stable, the last carriers may be the band's own, which only so small a cell holds near the defect. The size correction reaches 3.6 eV, so the energy at a charge of −3 and −4 is less sure. The level (+2/+1) lies inside r²SCAN's own valence band, and would leave the gap if it moved with that edge to HSE06's. The level (+1/0) lies inside r²SCAN's own valence band, and would leave the gap if it moved with that edge to HSE06's. The charge +1 is stable by only 0.12 eV, which is within this method's error, so it may not be stable at all. At a charge of 0, +1 and +2 it has in effect become P on Sn's site beside a vacancy of P. No barrier to that change was calculated, so a plain vacancy may persist, with other levels. Only the nearest neighbours are listed, so longer bonds may be left out."]}, "run_times": {"this_property": ["Our DFT code, r²SCAN single point (8 atoms, 75 k-points): 4 s on 4 vCPUs (AMD EPYC 9R45).", "Our DFT code, HSE06 single point with band energies (8 atoms, 75 k-points, bands at 2 k-points): 29 s on 16 vCPUs (AMD EPYC).", "Our DFT code, r²SCAN single point with band energies (8 atoms, 5×5×5 k-mesh, bands at 4 k-points): 10 s on 4 vCPUs (AMD EPYC).", "Our DFT code, r²SCAN DFPT Γ-point phonons, permittivity and Born charges with their ground state (8 atoms, 147 k-points, 8×8×8 k-mesh for the density and further k-points of its own for the field's response): 30 s on 16 vCPUs (AMD EPYC).", "pydefect, finite-size charge corrections, 43 runs: 2 to 3 s each on 4 vCPUs, summing to 90 s.", "Its runs, timed or not, include those on the perfect crystal, and any on an element, but not those behind its hull of competing phases."]}}